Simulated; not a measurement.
{"material": "amorphous Sc₀.₇Mg₀.₃O₁.₃₅ on SiGe₃", "family": "amorphous insulators on silicon, germanium and other cubic channels", "design": {"channel": "SiGe3", "host": "Sc", "guest": "Mg", "share": 0.3, "nitrogen": 0}, "what": "one periodic stack of amorphous Sc₀.₇Mg₀.₃O₁.₃₅ and SiGe₃(001), with two interfaces", "formula": "Mg17Sc40Ge64O93Si24", "method": "A stack is periodic, with two abrupt interfaces on SiGe₃(001), and has no native oxide, interlayer, hydrogen or fixed charge. The insulator has just enough extra anions to take the electrons of the faces' cut bonds. The channel is an unstrained, ordered cell of eight atoms, and not a random alloy. The insulator was melted and quenched between the faces by the learned potential PET-MAD, with every mass set to 25 u, under restraints that keep the channel whole, its back bonds free of anions, the anions apart and the film unpolarised. Then r²SCAN relaxed it for up to about eight steps at one k-point, with the channel's inner planes held, and lined up the two sides by the potentials at their atoms. The insulator's edges are medians over 6 cells of the glass alone, which PET-MAD quenched and r²SCAN relaxed. They are from PBE0 with 1/ε∞ of exact exchange, in one snapshot of PET-MAD's zero-point and 300 K vibrations. The channel's edges are HSE06's at r²SCAN's lattice, with the valence edge raised as spin–orbit coupling raises r²SCAN's. The code is our DFT code, but for the channel's lattice and spin–orbit shift and the glass's ε∞, which are VASP's.", "check_against_measurements": {"summary": "This method failed its check, against internal photoemission from one group on 12 channels and photoemission from seven groups on silicon. Between channels, a change in the insulator's conduction edge over the channel's valence edge was 0.68 eV off (root mean square), where 0.5 was allowed and predicting no change gives 0.70. A change of insulator was 0.69 eV off for electrons, against 0.64, and 0.87 for holes, against 0.92. Without silica, both were about twice as far off as predicting no change. Against internal photoemission, the conduction edges of insulators other than silica lay 0.5 eV too low on silicon, on average, and 0.5 eV too high on germanium. Barriers for holes were 0.7 eV too high on average, and Al₂O₃'s and HfO₂'s on silicon 0.9 to 2.3 eV too high. Nine of the alloy channels weren't compared, SiGe among them. The channel's gap, which the barrier for electrons subtracts, is unchecked, as are the density, the permittivity and the bonds.", "properties": {}}, "caveats": ["The potential feels no long-range field, and it sets where the ions near the interface end up, and so the interface's dipole. Melting eight pairs again in r²SCAN moved their mean barriers by up to 0.7 eV, and the standard errors leave that out.", "A stack has a gap if r²SCAN gives it over 0.3 eV at its one k-point. The others are averaged in, and the mean is unsound if they are the majority.", "By our own rule, a cell is partly crystallised if its cations' strongest Bragg peak is over half a perfect crystal's. Glassy ones have 0.15 to 0.4 of it, and some lie between.", "The hybrid's gaps of these glasses can miss those of real films by about 2 eV either way. Silica's is 9.9 eV against a measured 8.9 (Afanas'ev and Stesmans, 2000)."], "this_stack": {"electron_barrier_ev": 2.211, "hole_barrier_ev": 2.81, "r2scan_gap_at_one_k_point_ev": 1.196}, "mean_of_all_stacks": {"electron_barrier_ev": 2.431, "hole_barrier_ev": 2.596, "percent_with_a_gap": 90.0}, "partly_crystallised": false, "strongest_bragg_peak_of_the_cations": 0.299, "mean_atom_of_the_channel_faces": {"bonds_to_insulator_anions": 2.125, "bonds_to_insulator_cations": 0.0, "bonds_along_the_face": 0.0, "share_with_under_four_bonds": 0.0}, "largest_force_left_ev_angstrom": 0.269, "quench_ps": 13.8, "structure_from_learned_potential": {"lattice_angstrom": [[11.229, 0.0, 0.0], [0.0, 11.229, 0.0], [0.0, 0.0, 31.238]], "sites_fractional": [["Ge", 0.0034, 0.974, 0.4642], ["Ge", 0.2413, 0.2764, 0.4456], ["Ge", 0.995, 0.491, 0.4392], ["Ge", 0.2899, 0.7768, 0.4474], ["Ge", 0.5048, 0.994, 0.4482], ["Ge", 0.7817, 0.2817, 0.451], ["Ge", 0.4711, 0.4697, 0.4433], ["Ge", 0.754, 0.7769, 0.4519], ["Ge", 0.3685, 0.127, 0.4081], ["Ge", 0.3728, 0.6219, 0.401], ["Ge", 0.8912, 0.1202, 0.4098], ["Ge", 0.8664, 0.6356, 0.4053], ["Si", 0.1278, 0.3829, 0.3944], ["Si", 0.1257, 0.8748, 0.408], ["Si", 0.629, 0.3713, 0.4044], ["Si", 0.6322, 0.8834, 0.4006], ["Si", 0.2465, 0.9993, 0.3624], ["Si", 0.2517, 0.5054, 0.3558], ["Si", 0.7584, 0.007, 0.3606], ["Si", 0.747, 0.5017, 0.3611], ["Ge", 0.9994, 0.2477, 0.359], ["Ge", 0.0034, 0.7529, 0.3611], ["Ge", 0.5006, 0.247, 0.3612], ["Ge", 0.505, 0.7521, 0.3595], ["Ge", 0.1264, 0.1236, 0.3145], ["Ge", 0.3736, 0.3764, 0.3145], ["Ge", 0.1264, 0.6236, 0.3145], ["Ge", 0.3736, 0.8764, 0.3145], ["Ge", 0.6264, 0.1236, 0.3145], ["Ge", 0.8736, 0.3764, 0.3145], ["Ge", 0.6264, 0.6236, 0.3145], ["Ge", 0.8736, 0.8764, 0.3145], ["Ge", 0.0014, 0.9986, 0.2686], ["Ge", 0.2486, 0.2514, 0.2686], ["Ge", 0.0014, 0.4986, 0.2686], ["Ge", 0.2486, 0.7514, 0.2686], ["Ge", 0.5014, 0.9986, 0.2686], ["Ge", 0.7486, 0.2514, 0.2686], ["Ge", 0.5014, 0.4986, 0.2686], ["Ge", 0.7486, 0.7514, 0.2686], ["Ge", 0.3736, 0.1236, 0.2237], ["Ge", 0.3736, 0.6236, 0.2237], ["Ge", 0.8736, 0.1236, 0.2237], ["Ge", 0.8736, 0.6236, 0.2237], ["Si", 0.1264, 0.3764, 0.2237], ["Si", 0.1264, 0.8764, 0.2237], ["Si", 0.6264, 0.3764, 0.2237], ["Si", 0.6264, 0.8764, 0.2237], ["Si", 0.2486, 0.9986, 0.1797], ["Si", 0.2486, 0.4986, 0.1797], ["Si", 0.7486, 0.9986, 0.1797], ["Si", 0.7486, 0.4986, 0.1797], ["Ge", 0.0014, 0.2514, 0.1797], ["Ge", 0.0014, 0.7514, 0.1797], ["Ge", 0.5014, 0.2514, 0.1797], ["Ge", 0.5014, 0.7514, 0.1797], ["Ge", 0.1264, 0.1236, 0.1348], ["Ge", 0.3736, 0.3764, 0.1348], ["Ge", 0.1264, 0.6236, 0.1348], ["Ge", 0.3736, 0.8764, 0.1348], ["Ge", 0.6264, 0.1236, 0.1348], ["Ge", 0.8736, 0.3764, 0.1348], ["Ge", 0.6264, 0.6236, 0.1348], ["Ge", 0.8736, 0.8764, 0.1348], ["Ge", 0.0014, 0.9983, 0.0854], ["Ge", 0.2527, 0.2545, 0.0866], ["Ge", 0.0044, 0.4956, 0.0875], ["Ge", 0.2573, 0.748, 0.0892], ["Ge", 0.4977, 0.0067, 0.0869], ["Ge", 0.7598, 0.2453, 0.0858], ["Ge", 0.4989, 0.4957, 0.0867], ["Ge", 0.7495, 0.7578, 0.089], ["Ge", 0.3861, 0.1392, 0.0368], ["Ge", 0.3646, 0.616, 0.039], ["Ge", 0.8783, 0.1177, 0.0328], ["Ge", 0.878, 0.6328, 0.0451], ["Si", 0.1467, 0.3927, 0.0421], ["Si", 0.1495, 0.8834, 0.0451], ["Si", 0.6401, 0.3815, 0.0443], ["Si", 0.6345, 0.8926, 0.0451], ["Si", 0.2458, 0.0259, 0.9948], ["Si", 0.2356, 0.5533, 0.9772], ["Si", 0.7249, 0.0077, 0.9873], ["Si", 0.7366, 0.5298, 0.0027], ["Ge", 0.0467, 0.2417, 0.9976], ["Ge", 0.0347, 0.7407, 0.0041], ["Ge", 0.5478, 0.2544, 0.9902], ["Ge", 0.5203, 0.7481, 0.0064], ["Sc", 0.7156, 0.7348, 0.5652], ["Sc", 0.6535, 0.5712, 0.7608], ["Sc", 0.2148, 0.8691, 0.5484], ["Mg", 0.6899, 0.4123, 0.9083], ["O", 0.943, 0.8585, 0.7713], ["Sc", 0.3663, 0.3343, 0.5427], ["Sc", 0.0861, 0.027, 0.6562], ["Sc", 0.8325, 0.5988, 0.8426], ["Sc", 0.9253, 0.9444, 0.574], ["Sc", 0.5431, 0.0808, 0.6673], ["Sc", 0.1954, 0.3278, 0.9025], ["O", 0.6365, 0.119, 0.972], ["O", 0.2905, 0.1657, 0.5442], ["O", 0.9112, 0.2584, 0.8073], ["O", 0.3679, 0.361, 0.8779], ["O", 0.2865, 0.644, 0.7174], ["O", 0.6946, 0.7348, 0.5005], ["Sc", 0.7098, 0.3355, 0.6873], ["Mg", 0.9943, 0.1204, 0.8381], ["O", 0.2824, 0.7109, 0.6298], ["Sc", 0.4689, 0.2641, 0.7477], ["Sc", 0.3202, 0.0955, 0.6033], ["O", 0.9262, 0.9812, 0.6343], ["O", 0.2791, 0.4308, 0.9539], ["O", 0.7252, 0.7255, 0.8097], ["O", 0.5318, 0.3359, 0.5543], ["Sc", 0.9926, 0.394, 0.5322], ["Mg", 0.4846, 0.2332, 0.8602], ["O", 0.8891, 0.7772, 0.5651], ["Sc", 0.4556, 0.9365, 0.903], ["Mg", 0.5295, 0.6775, 0.8447], ["Mg", 0.3481, 0.7338, 0.7667], ["Sc", 0.9016, 0.5884, 0.692], ["Sc", 0.118, 0.1318, 0.5334], ["Sc", 0.6839, 0.8029, 0.672], ["O", 0.3025, 0.958, 0.9535], ["O", 0.0103, 0.6597, 0.6478], ["Sc", 0.9774, 0.6336, 0.5879], ["O", 0.0005, 0.5902, 0.8227], ["O", 0.6819, 0.9683, 0.7961], ["O", 0.1217, 0.9913, 0.5853], ["Mg", 0.7769, 0.832, 0.7589], ["O", 0.2937, 0.7263, 0.5023], ["O", 0.4789, 0.0596, 0.8593], ["Mg", 0.1609, 0.7271, 0.68], ["Sc", 0.6624, 0.7326, 0.9257], ["O", 0.148, 0.9117, 0.7011], ["O", 0.3652, 0.9329, 0.577], ["O", 0.4746, 0.2568, 0.6783], ["O", 0.0972, 0.7693, 0.8809], ["O", 0.3802, 0.2562, 0.8047], ["O", 0.595, 0.9245, 0.6338], ["O", 0.3538, 0.4091, 0.7319], ["Mg", 0.3173, 0.9963, 0.7225], ["O", 0.4435, 0.4993, 0.642], ["O", 0.7429, 0.2459, 0.7474], ["O", 0.0966, 0.3349, 0.7585], ["Sc", 0.1892, 0.6169, 0.8502], ["O", 0.1995, 0.7452, 0.8012], ["O", 0.3749, 0.9839, 0.6628], ["O", 0.5618, 0.3945, 0.7827], ["O", 0.8664, 0.4906, 0.5588], ["O", 0.1316, 0.2555, 0.4851], ["O", 0.945, 0.0527, 0.5146], ["Sc", 0.7421, 0.8839, 0.8458], ["Mg", 0.1303, 0.326, 0.6134], ["O", 0.7986, 0.472, 0.9606], ["Sc", 0.1912, 0.5932, 0.5279], ["Sc", 0.4817, 0.6425, 0.5334], ["O", 0.6733, 0.3921, 0.6237], ["O", 0.1518, 0.1279, 0.9775], ["O", 0.3765, 0.5879, 0.8589], ["O", 0.3211, 0.8604, 0.8755], ["Mg", 0.0351, 0.3986, 0.8256], ["O", 0.0307, 0.2549, 0.5679], ["O", 0.13, 0.046, 0.7991], ["O", 0.1116, 0.4854, 0.5747], ["O", 0.3182, 0.3278, 0.606], ["O", 0.5284, 0.7141, 0.6723], ["O", 0.8482, 0.905, 0.4664], ["Sc", 0.9345, 0.2715, 0.7409], ["O", 0.6007, 0.5774, 0.8956], ["O", 0.1432, 0.9625, 0.4973], ["O", 0.3465, 0.5313, 0.5531], ["O", 0.7502, 0.6824, 0.6303], ["O", 0.6453, 0.2996, 0.8619], ["O", 0.8972, 0.3864, 0.4669], ["Mg", 0.5023, 0.3175, 0.6188], ["O", 0.0735, 0.5242, 0.487], ["O", 0.0912, 0.5954, 0.9752], ["O", 0.5121, 0.8077, 0.9532], ["O", 0.7816, 0.493, 0.7938], ["Mg", 0.8299, 0.0546, 0.6755], ["O", 0.4976, 0.127, 0.6038], ["O", 0.746, 0.2418, 0.5048], ["O", 0.3561, 0.3736, 0.4712], ["O", 0.8558, 0.4545, 0.8803], ["Sc", 0.1885, 0.4918, 0.7354], ["O", 0.6187, 0.4943, 0.7023], ["Sc", 0.2106, 0.2121, 0.7885], ["O", 0.5381, 0.7882, 0.5687], ["O", 0.2846, 0.1693, 0.7306], ["O", 0.5428, 0.3538, 0.9451], ["Mg", 0.4372, 0.5554, 0.7036], ["O", 0.9022, 0.9782, 0.8636], ["O", 0.4112, 0.8715, 0.4592], ["Sc", 0.2928, 0.2883, 0.6807], ["Sc", 0.3953, 0.4528, 0.8106], ["Mg", 0.0429, 0.9819, 0.7484], ["Mg", 0.2392, 0.9089, 0.8214], ["O", 0.5344, 0.5501, 0.4842], ["Sc", 0.6936, 0.4111, 0.5601], ["Sc", 0.9492, 0.8528, 0.9049], ["O", 0.1149, 0.7244, 0.5579], ["Sc", 0.7585, 0.0574, 0.5058], ["Sc", 0.4214, 0.825, 0.6332], ["O", 0.6443, 0.6383, 0.9861], ["O", 0.0482, 0.8379, 0.9586], ["Sc", 0.9661, 0.4694, 0.9288], ["Sc", 0.5548, 0.9759, 0.5704], ["O", 0.5879, 0.8284, 0.8749], ["O", 0.5229, 0.0896, 0.7402], ["O", 0.1843, 0.1724, 0.6444], ["O", 0.0461, 0.6151, 0.7284], ["O", 0.2217, 0.4947, 0.8018], ["Sc", 0.4251, 0.4948, 0.9143], ["O", 0.7033, 0.1643, 0.6679], ["O", 0.8764, 0.4048, 0.6968], ["Sc", 0.7312, 0.328, 0.8089], ["O", 0.7398, 0.941, 0.71], ["O", 0.9718, 0.1098, 0.7107], ["O", 0.7419, 0.9772, 0.5601], ["O", 0.1841, 0.4315, 0.6663], ["Sc", 0.0366, 0.7158, 0.7802], ["O", 0.0347, 0.3116, 0.9448], ["O", 0.2967, 0.649, 0.9424], ["O", 0.4873, 0.6286, 0.7823], ["O", 0.6205, 0.5722, 0.5686], ["Sc", 0.2849, 0.5291, 0.6197], ["Mg", 0.6941, 0.0775, 0.7475], ["Sc", 0.2205, 0.8071, 0.9251], ["O", 0.3668, 0.9087, 0.7754], ["Sc", 0.6104, 0.5631, 0.6385], ["O", 0.8211, 0.7372, 0.8903], ["O", 0.7633, 0.9131, 0.9505], ["O", 0.769, 0.6876, 0.7208], ["Mg", 0.5028, 0.0008, 0.7982], ["O", 0.1265, 0.2477, 0.8504], ["O", 0.5777, 0.0239, 0.4977], ["O", 0.1106, 0.4756, 0.8861]]}, "structure_after_r2scan": {"lattice_angstrom": [[11.229, 0.0, 0.0], [0.0, 11.229, 0.0], [0.0, 0.0, 31.238]], "sites_fractional": [["Ge", 0.9797, 0.9734, 0.4624], ["Ge", 0.2426, 0.272, 0.4451], ["Ge", 0.9849, 0.4839, 0.4424], ["Ge", 0.2694, 0.7696, 0.45], ["Ge", 0.4881, 0.976, 0.4502], ["Ge", 0.7633, 0.2787, 0.4522], ["Ge", 0.4702, 0.4692, 0.4477], ["Ge", 0.7615, 0.7679, 0.4449], ["Ge", 0.3658, 0.1194, 0.409], ["Ge", 0.3682, 0.6203, 0.405], ["Ge", 0.8758, 0.1189, 0.4117], ["Ge", 0.8726, 0.6284, 0.4014], ["Si", 0.1224, 0.3806, 0.3976], ["Si", 0.1164, 0.8756, 0.4082], ["Si", 0.6224, 0.3757, 0.4047], ["Si", 0.6233, 0.8775, 0.4018], ["Si", 0.2437, 0.9954, 0.3621], ["Si", 0.2486, 0.5026, 0.3575], ["Si", 0.7511, 0.0019, 0.361], ["Si", 0.7458, 0.4993, 0.3597], ["Ge", 0.9946, 0.2451, 0.3603], ["Ge", 0.0061, 0.7515, 0.3591], ["Ge", 0.4973, 0.2446, 0.3617], ["Ge", 0.4991, 0.7476, 0.3598], ["Ge", 0.1264, 0.1236, 0.3145], ["Ge", 0.3736, 0.3764, 0.3145], ["Ge", 0.1264, 0.6236, 0.3145], ["Ge", 0.3736, 0.8764, 0.3145], ["Ge", 0.6264, 0.1236, 0.3145], ["Ge", 0.8736, 0.3764, 0.3145], ["Ge", 0.6264, 0.6236, 0.3145], ["Ge", 0.8736, 0.8764, 0.3145], ["Ge", 0.0014, 0.9986, 0.2686], ["Ge", 0.2486, 0.2514, 0.2686], ["Ge", 0.0014, 0.4986, 0.2686], ["Ge", 0.2486, 0.7514, 0.2686], ["Ge", 0.5014, 0.9986, 0.2686], ["Ge", 0.7486, 0.2514, 0.2686], ["Ge", 0.5014, 0.4986, 0.2686], ["Ge", 0.7486, 0.7514, 0.2686], ["Ge", 0.3736, 0.1236, 0.2237], ["Ge", 0.3736, 0.6236, 0.2237], ["Ge", 0.8736, 0.1236, 0.2237], ["Ge", 0.8736, 0.6236, 0.2237], ["Si", 0.1264, 0.3764, 0.2237], ["Si", 0.1264, 0.8764, 0.2237], ["Si", 0.6264, 0.3764, 0.2237], ["Si", 0.6264, 0.8764, 0.2237], ["Si", 0.2486, 0.9986, 0.1797], ["Si", 0.2486, 0.4986, 0.1797], ["Si", 0.7486, 0.9986, 0.1797], ["Si", 0.7486, 0.4986, 0.1797], ["Ge", 0.0014, 0.2514, 0.1797], ["Ge", 0.0014, 0.7514, 0.1797], ["Ge", 0.5014, 0.2514, 0.1797], ["Ge", 0.5014, 0.7514, 0.1797], ["Ge", 0.1264, 0.1236, 0.1348], ["Ge", 0.3736, 0.3764, 0.1348], ["Ge", 0.1264, 0.6236, 0.1348], ["Ge", 0.3736, 0.8764, 0.1348], ["Ge", 0.6264, 0.1236, 0.1348], ["Ge", 0.8736, 0.3764, 0.1348], ["Ge", 0.6264, 0.6236, 0.1348], ["Ge", 0.8736, 0.8764, 0.1348], ["Ge", 0.9988, 0.9997, 0.0881], ["Ge", 0.2522, 0.2533, 0.0858], ["Ge", 0.0028, 0.4945, 0.0878], ["Ge", 0.2567, 0.7466, 0.0895], ["Ge", 0.4976, 0.004, 0.0877], ["Ge", 0.758, 0.246, 0.0872], ["Ge", 0.497, 0.4975, 0.0882], ["Ge", 0.7485, 0.7557, 0.0896], ["Ge", 0.3775, 0.1258, 0.0367], ["Ge", 0.3644, 0.613, 0.0394], ["Ge", 0.8745, 0.115, 0.0364], ["Ge", 0.8697, 0.6251, 0.0451], ["Si", 0.1399, 0.3892, 0.0404], ["Si", 0.1398, 0.8821, 0.0486], ["Si", 0.6306, 0.3757, 0.0465], ["Si", 0.6328, 0.8889, 0.0454], ["Si", 0.2317, 0.0105, 0.9958], ["Si", 0.2282, 0.5332, 0.9824], ["Si", 0.726, 0.0089, 0.9912], ["Si", 0.7229, 0.5224, 0.0041], ["Ge", 0.0377, 0.2305, 0.0006], ["Ge", 0.0231, 0.7434, 0.0092], ["Ge", 0.5356, 0.2435, 0.9949], ["Ge", 0.5151, 0.7463, 0.0081], ["Sc", 0.6828, 0.6597, 0.5466], ["Sc", 0.6102, 0.5247, 0.7613], ["Sc", 0.1821, 0.8679, 0.545], ["Mg", 0.6492, 0.372, 0.9083], ["O", 0.8921, 0.8196, 0.7735], ["Sc", 0.3035, 0.3101, 0.5405], ["Sc", 0.0491, 0.0001, 0.6594], ["Sc", 0.7821, 0.5593, 0.8444], ["Sc", 0.8976, 0.9037, 0.5705], ["Sc", 0.5018, 0.0404, 0.6663], ["Sc", 0.1601, 0.2972, 0.9038], ["O", 0.6369, 0.1202, 0.9774], ["O", 0.2616, 0.1323, 0.5482], ["O", 0.8675, 0.2165, 0.808], ["O", 0.3284, 0.3261, 0.8792], ["O", 0.2325, 0.6106, 0.7186], ["O", 0.7116, 0.6797, 0.4859], ["Sc", 0.6657, 0.2903, 0.6854], ["Mg", 0.9536, 0.0847, 0.8394], ["O", 0.242, 0.6806, 0.63], ["Sc", 0.4308, 0.2268, 0.7493], ["Sc", 0.2808, 0.0559, 0.6043], ["O", 0.9023, 0.9411, 0.6315], ["O", 0.2451, 0.4094, 0.9541], ["O", 0.6714, 0.6806, 0.8117], ["O", 0.4714, 0.3059, 0.5537], ["Sc", 0.9364, 0.4034, 0.5367], ["Mg", 0.4398, 0.1967, 0.8591], ["O", 0.806, 0.7531, 0.5763], ["Sc", 0.4125, 0.8996, 0.9028], ["Mg", 0.4923, 0.6438, 0.8394], ["Mg", 0.2948, 0.6974, 0.7682], ["Sc", 0.8472, 0.5438, 0.6948], ["Sc", 0.0866, 0.126, 0.5339], ["Sc", 0.6563, 0.7525, 0.6676], ["O", 0.2779, 0.9304, 0.9558], ["O", 0.9702, 0.6414, 0.6587], ["Sc", 0.9046, 0.6214, 0.6019], ["O", 0.9517, 0.564, 0.8288], ["O", 0.6424, 0.9264, 0.7942], ["O", 0.1008, 0.9862, 0.5849], ["Mg", 0.7264, 0.7899, 0.7583], ["O", 0.2481, 0.7144, 0.5049], ["O", 0.4343, 0.0224, 0.8588], ["Mg", 0.1258, 0.7068, 0.6794], ["Sc", 0.6168, 0.6901, 0.9219], ["O", 0.1104, 0.8814, 0.7035], ["O", 0.3365, 0.8909, 0.5791], ["O", 0.4344, 0.2178, 0.6789], ["O", 0.0544, 0.7176, 0.8915], ["O", 0.3362, 0.2202, 0.8055], ["O", 0.5567, 0.8796, 0.6314], ["O", 0.31, 0.3743, 0.7361], ["Mg", 0.2827, 0.964, 0.7255], ["O", 0.394, 0.4598, 0.6485], ["O", 0.6941, 0.2075, 0.7493], ["O", 0.0503, 0.2941, 0.7599], ["Sc", 0.1427, 0.5892, 0.8529], ["O", 0.1472, 0.7148, 0.8036], ["O", 0.3376, 0.9434, 0.666], ["O", 0.5181, 0.358, 0.7862], ["O", 0.7926, 0.4936, 0.5563], ["O", 0.1558, 0.2604, 0.4922], ["O", 0.9192, 0.0479, 0.5157], ["Sc", 0.7069, 0.846, 0.8447], ["Mg", 0.0855, 0.2945, 0.618], ["O", 0.7761, 0.462, 0.9612], ["Sc", 0.1277, 0.6051, 0.5387], ["Sc", 0.4227, 0.6193, 0.5373], ["O", 0.6225, 0.3457, 0.6218], ["O", 0.144, 0.1191, 0.9791], ["O", 0.337, 0.5554, 0.8562], ["O", 0.2708, 0.8243, 0.8785], ["Mg", 0.0039, 0.3659, 0.8236], ["O", 0.9984, 0.2575, 0.5658], ["O", 0.087, 0.0097, 0.8002], ["O", 0.0372, 0.4983, 0.5814], ["O", 0.2636, 0.31, 0.6045], ["O", 0.4964, 0.6737, 0.6698], ["O", 0.8456, 0.8831, 0.4719], ["Sc", 0.8872, 0.2301, 0.7417], ["O", 0.5644, 0.5395, 0.8927], ["O", 0.1171, 0.9673, 0.4951], ["O", 0.2811, 0.5148, 0.556], ["O", 0.7378, 0.6017, 0.6411], ["O", 0.6024, 0.2565, 0.8637], ["O", 0.8858, 0.3746, 0.4678], ["Mg", 0.4517, 0.2774, 0.6171], ["O", 0.0355, 0.5228, 0.4943], ["O", 0.1039, 0.6186, 0.9816], ["O", 0.5003, 0.7994, 0.9545], ["O", 0.7409, 0.4518, 0.7954], ["Mg", 0.7923, 0.0028, 0.6715], ["O", 0.4595, 0.0909, 0.6055], ["O", 0.7162, 0.2507, 0.5069], ["O", 0.3576, 0.3664, 0.4691], ["O", 0.8098, 0.4096, 0.8805], ["Sc", 0.1345, 0.4548, 0.7356], ["O", 0.5778, 0.4446, 0.7042], ["Sc", 0.1674, 0.1753, 0.7894], ["O", 0.5278, 0.7615, 0.5505], ["O", 0.2462, 0.1358, 0.7321], ["O", 0.5146, 0.3365, 0.9492], ["Mg", 0.3915, 0.5233, 0.7089], ["O", 0.8641, 0.9401, 0.8642], ["O", 0.3844, 0.8668, 0.4678], ["Sc", 0.2556, 0.2582, 0.6837], ["Sc", 0.3453, 0.4168, 0.8089], ["Mg", 0.9976, 0.941, 0.7502], ["Mg", 0.1972, 0.8761, 0.8233], ["O", 0.5203, 0.522, 0.4973], ["Sc", 0.6249, 0.3831, 0.5562], ["Sc", 0.9037, 0.8314, 0.9122], ["O", 0.0438, 0.7556, 0.5589], ["Sc", 0.7369, 0.0641, 0.5114], ["Sc", 0.3831, 0.793, 0.6355], ["O", 0.6294, 0.6283, 0.9874], ["O", 0.0219, 0.8352, 0.9622], ["Sc", 0.9265, 0.4346, 0.925], ["Sc", 0.5353, 0.937, 0.569], ["O", 0.5448, 0.7935, 0.8729], ["O", 0.4785, 0.0489, 0.7413], ["O", 0.1492, 0.1433, 0.6474], ["O", 0.9829, 0.553, 0.737], ["O", 0.1685, 0.4596, 0.8033], ["Sc", 0.3874, 0.4672, 0.9126], ["O", 0.6644, 0.1132, 0.6731], ["O", 0.8306, 0.356, 0.6964], ["Sc", 0.6905, 0.2861, 0.8107], ["O", 0.7013, 0.8908, 0.7069], ["O", 0.9278, 0.0678, 0.7105], ["O", 0.7201, 0.9836, 0.564], ["O", 0.1372, 0.3965, 0.6695], ["Sc", 0.9857, 0.6752, 0.7816], ["O", 0.0041, 0.2878, 0.9477], ["O", 0.2976, 0.6184, 0.9442], ["O", 0.4385, 0.5894, 0.7768], ["O", 0.554, 0.5436, 0.576], ["Sc", 0.2417, 0.4967, 0.6233], ["Mg", 0.6527, 0.0355, 0.7433], ["Sc", 0.1816, 0.7662, 0.9313], ["O", 0.3251, 0.8694, 0.778], ["Sc", 0.5669, 0.5154, 0.6412], ["O", 0.7767, 0.7118, 0.8926], ["O", 0.7764, 0.9234, 0.9543], ["O", 0.7184, 0.644, 0.7241], ["Mg", 0.4647, 0.9596, 0.7989], ["O", 0.0866, 0.2146, 0.852], ["O", 0.5646, 0.0101, 0.4985], ["O", 0.0728, 0.443, 0.8867]]}, "definitions": "The barrier for holes is the channel's valence edge less the insulator's, and that for electrons is the insulator's conduction edge less the channel's. By our own rule, the glass's valence edge passes over one filled level for every 20 anions, which in oxides usually puts it 0.2 to 0.7 eV under the highest, and with nitrogen can put it further. Its conduction edge passes over up to as many empty levels that are spread over fewer than ten atoms.", "run_times": ["r²SCAN and HSE06 on the channel's crystal in our DFT code (8 atoms): 227 s on 16 vCPUs (AMD EPYC).", "melt, quench and vibrations of the glass with PET-MAD, 6 runs (113 atoms): 2,331 to 2,720 s each on 4 vCPUs (AMD EPYC).", "r²SCAN relaxation of the glass in our DFT code, 6 runs (113 atoms): 90 to 636 s each on 16 vCPUs (AMD EPYC).", "levels of the glass in our DFT code, once with HSE06 and twice with dielectric-dependent PBE0, 6 runs (113 atoms): 336 to 521 s each on 16 vCPUs (AMD EPYC).", "melt and quench of the insulator on the channel with PET-MAD, 10 runs (238 atoms): 655 to 1,676 s each on 16 vCPUs (AMD EPYC, Intel Xeon).", "r²SCAN relaxation of the stack in our DFT code, 10 runs (238 atoms): 207 to 907 s each on 16 vCPUs (AMD EPYC, Intel Xeon)."]}